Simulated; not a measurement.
{"material": "amorphous Ge₃₆As₁₄Se₅₀", "family": "chalcogenide glasses", "design": {"Ge": 36, "As": 14, "Sb": 0, "Si": 0, "Ga": 0, "chalcogens": {"Se": 100}}, "nominal_atomic_percent": {"Ge": 36, "As": 14, "Se": 50.0}, "method": "A learned potential (a NEP fitted to r²SCAN-D3) cooled 16 melts of about 400 atoms from 1400 K at 0.5 K/ps in LAMMPS. The melts were cooled under 0.1 GPa, which was then released. The densities and neighbours are the potential's, at 300 K, over the 16 that stayed amorphous. The mean coordination counts an atom's neighbours, which lie within 1.18 times the sum of the covalent radii. The neighbours are counted in the same way. The rest are means over small cells, which the potential quenched faster. r²SCAN-D3 in the DFT code relaxed the atoms without spin, in a cell whose volume the potential had set, and HSE06 was run on the result. A gap lies between a cell's highest filled and lowest empty levels at Γ. The gap without tail states leaves about four orbitals per hundred atoms out of each band. The formation energy is from the elements' crystals, with no correction. The quench is many orders of magnitude faster than any real melt's, and the glass has no hydrogen or pores, so a deposited film may be denser or lighter. This composition may crystallise or unmix when it is really melted. In tests r²SCAN-D3 lowered the potential's resting cells by 20 to 75 meV/atom, so the potential's structures are approximate.", "check_against_measurements": {"summary": "This method's density was compared with 44 bulk chalcogenide glasses. It was 5% low on average and 12% low at worst, and a change between any two was off by 4.4% (root mean square). Between like glasses of one series it did no better than keeping the volume of an atom constant. The error follows the composition, for a reason that is unchecked. Ge–As–Se glasses with at most 25% Ge and at least 60% Se were 6 to 10% too light and GeS₂ 12%, while selenides with 33 to 40% Ge were within 2%, glasses with Ga within about 3%, and tellurides 0 to 5% too light. The number density is the same quantity over the known mean mass, so it has the same errors. No deposited film was compared, and nor was any gap, formation energy or coordination number.", "properties": {"density": {"bar": "met", "least_change_taken_as_resolved": "13%"}, "number density": {"bar": "met", "least_change_taken_as_resolved": "13%"}}}, "density_g_per_cm3": {"mean": 4.476, "standard_error": 0.011}, "atoms_per_nm3": {"mean": 35.409, "standard_error": 0.088}, "mean_coordination": {"mean": 2.88, "standard_error": 0.005}, "formation_energy_ev_per_atom": {"mean": -0.111, "standard_error": 0.003}, "r2scan_gap_ev": {"mean": 0.891, "standard_error": 0.084}, "r2scan_gap_without_tail_states_ev": {"mean": 1.481, "standard_error": 0.036}, "hse06_gap_ev": {"mean": 1.255, "standard_error": 0.098}, "hse06_gap_without_tail_states_ev": {"mean": 1.907, "standard_error": 0.045}, "each_glass_density_g_per_cm3": [4.405, 4.473, 4.416, 4.456, 4.531, 4.435, 4.428, 4.476, 4.555, 4.516, 4.438, 4.516, 4.483, 4.476, 4.526, 4.483], "neighbours": {"As": {"As": {"number": 1.074, "distance_angstrom": 2.497}, "Ge": {"number": 1.257, "distance_angstrom": 2.504}, "Se": {"number": 0.737, "distance_angstrom": 2.433}}, "Ge": {"As": {"number": 0.489, "distance_angstrom": 2.504}, "Ge": {"number": 0.461, "distance_angstrom": 2.552}, "Se": {"number": 2.786, "distance_angstrom": 2.453}}, "Se": {"As": {"number": 0.206, "distance_angstrom": 2.433}, "Ge": {"number": 2.006, "distance_angstrom": 2.453}, "Se": {"number": 0.001, "distance_angstrom": 2.406}}}, "small_cells": {"asked": 6, "relaxed": 6, "with_hse06": 6, "whose_relaxation_ended_early": 0, "with_crystalline_order": 0}, "run_times": ["a learned potential's quench at 0.5 K/ps in LAMMPS, 4 melts to a run, 4 runs (400 atoms): 4,749 to 5,277 s each on 4 vCPUs (Intel Xeon).", "a learned potential's quench of 6 small cells in LAMMPS (82 atoms): 256 s on 4 vCPUs (AMD EPYC).", "r²SCAN-D3 relaxation, 6 runs (77 to 83 atoms): 59 to 504 s each on 16 vCPUs (AMD EPYC, Intel Xeon).", "r²SCAN-D3 single point, 6 runs (77 to 83 atoms): 10 to 25 s each on 16 vCPUs (AMD EPYC, Intel Xeon).", "HSE06 single point, 6 runs (77 to 83 atoms): 29 to 58 s each on 16 vCPUs (AMD EPYC, Intel Xeon)."]}